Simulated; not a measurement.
{"material": "amorphous Si₅₈B₄₂ oxynitride with 36% N", "nominal_atomic_percent": {"B": 16.69, "N": 21.7, "O": 38.57, "Si": 23.04}, "how_its_cells_were_made": "The learned potential PET-MAD-S 1.6 cooled 6 melts of about 99 atoms (starting temperature 3700 to 4300 K) at 100 to 120 K/ps, with its pressure corrected to DFT's, to 45% of their starting temperature, and then to 300 K in a few ps. VASP, in r²SCAN+rVV10 without spin, then relaxed each glass's atoms and volume at 0 K. Springs kept the hot anions from pairing. So fast a quench leaves more disorder than a real glass has, and the composition may really crystallise or unmix.", "caution": "Some of these results are doubtful; see the notes after them.", "cell": "Number 2 of 6. One cell's values scatter about the glass's.", "atoms_in_the_cell": {"B": 16, "N": 22, "O": 39, "Si": 24}, "structure": {"method": "A learned potential's quench, last relaxed in r²SCAN+rVV10 by our DFT code.", "cubic_cell_side_angstrom": 10.775, "positions_angstrom": {"B": [[9.09, 8.31, 9.12], [10.77, 10.49, 5.51], [8.85, 6.58, 0.06], [3.69, 3.7, 8.88], [3.79, 4.17, 2.93], [2.93, 8.73, 0.86], [0.81, 1.84, 6.43], [6.7, 1.15, 0.26], [9.68, 3.0, 2.24], [4.36, 5.28, 5.29], [2.32, 6.88, 5.85], [0.8, 0.95, 9.06], [5.93, 1.17, 4.76], [3.94, 10.73, 4.44], [6.9, 8.5, 6.33], [2.2, 2.73, 8.31]], "N": [[2.3, 3.86, 9.28], [7.75, 9.64, 3.16], [6.23, 0.76, 1.58], [4.58, 4.43, 4.14], [8.06, 9.22, 5.89], [4.57, 3.1, 2.25], [3.28, 6.18, 5.41], [1.18, 6.21, 8.52], [1.84, 0.43, 9.97], [9.54, 3.25, 0.99], [8.25, 0.82, 7.62], [5.68, 6.37, 0.55], [10.72, 5.15, 4.4], [3.32, 7.52, 1.6], [5.87, 1.0, 6.17], [9.46, 5.55, 10.02], [1.21, 1.74, 7.87], [9.05, 3.07, 8.94], [10.05, 7.67, 8.26], [0.89, 0.82, 5.33], [5.58, 1.94, 10.53], [4.84, 4.34, 9.4]], "O": [[0.35, 3.05, 6.02], [9.86, 5.02, 7.32], [3.41, 6.4, 9.78], [1.34, 7.66, 6.26], [3.43, 0.93, 1.15], [7.41, 5.08, 7.83], [3.54, 9.11, 10.44], [10.29, 0.7, 9.44], [5.26, 5.12, 6.34], [7.9, 0.98, 10.41], [2.8, 4.97, 2.46], [3.8, 10.2, 5.67], [6.01, 6.79, 2.87], [8.32, 6.23, 1.3], [6.48, 2.25, 4.15], [10.38, 10.16, 6.8], [8.05, 3.08, 6.31], [6.42, 2.62, 8.22], [6.88, 7.15, 6.24], [0.89, 6.99, 2.64], [7.24, 4.07, 10.51], [1.65, 2.86, 3.84], [10.21, 9.9, 4.42], [6.95, 4.4, 2.59], [1.93, 9.51, 1.35], [5.66, 6.75, 8.55], [9.89, 2.76, 3.51], [2.98, 0.47, 3.7], [4.07, 10.55, 8.24], [1.01, 0.94, 2.18], [5.33, 9.08, 1.89], [5.29, 0.15, 3.95], [1.43, 5.76, 0.45], [9.37, 7.55, 3.98], [5.85, 9.13, 6.96], [8.45, 9.38, 8.64], [3.55, 2.69, 7.92], [1.88, 9.01, 8.41], [8.72, 7.85, 10.37]], "Si": [[8.61, 4.02, 7.53], [8.89, 3.95, 10.41], [4.96, 6.0, 9.81], [1.53, 1.23, 3.74], [5.82, 3.53, 3.37], [1.94, 0.33, 0.96], [2.14, 6.29, 1.82], [5.03, 7.48, 1.74], [6.39, 10.15, 2.52], [10.25, 5.98, 8.56], [2.06, 5.5, 9.74], [4.92, 10.43, 6.86], [7.11, 1.89, 6.99], [0.28, 3.57, 4.46], [0.97, 7.8, 7.9], [4.79, 1.74, 1.25], [6.82, 5.83, 1.78], [8.79, 10.05, 7.18], [6.25, 6.02, 7.22], [8.78, 9.08, 4.29], [2.88, 10.01, 9.24], [6.09, 3.27, 9.65], [8.85, 1.37, 9.13], [10.54, 6.53, 3.68]]}}, "density": {"method": "The volume that VASP's r²SCAN+rVV10 gave after the learned potential's quench.", "known_error": "It was 4% from the measured density (root mean square) in 45 oxide glasses and dense films.", "g_per_cm3": 2.36}, "thermal_conductivity": {"method": "Calculated by the harmonic theory of Allen and Feldman, in r²SCAN+rVV10 without spin, by our plane-wave PAW DFT code. That relaxed the cell's atoms again at its volume, to 0.003 eV/Å, and found its force constants by perturbation theory, at 500 eV and Γ. They were interpolated to 4×4×4 wavevectors, with the long-ranged forces of the Born charges. A mode's diffusivity sums its couplings to the others by the heat flux, and we gave that sum's delta function a Gaussian's standard deviation of 1.8 meV, which is four spacings of the lower half of the modes. The modes have Bose–Einstein statistics, and the structure is frozen at every temperature. Anharmonicity, the long free paths of sound waves, any electrons' heat and a film's interfaces are left out.", "known_error": "It usually reads low, and it failed its check on films. For about 55 bulk oxide glasses at room temperature, it gave a median 0.8 of the measured value, and 0.65 to 1.1 for eight in ten. About a quarter of those were measured as diffusivities, which we multiplied by our own heat capacities. For 19 oxide and nitride films the median was 0.8 too, but that range was 0.5 to 1.6, and it predicted the changes between one laboratory's films no better than assuming none. In–Zn and In–Ga–Zn oxides read 0.45 to 0.75, and no oxide of Hf or Zr could be checked. Other temperatures are nearly unchecked, and the cold values can be much lower still, as Si₃N₄'s was at 100 K.", "at_300_k_w_per_m_k": 0.902, "along_x_y_and_z_at_300_k_w_per_m_k": [0.905, 0.917, 0.884], "by_temperature_w_per_m_k": {"100 K": 0.385, "150 K": 0.571, "200 K": 0.711, "250 K": 0.818, "300 K": 0.902, "400 K": 1.02, "500 K": 1.1, "600 K": 1.15}}, "dielectric_response": {"method": "Perturbation theory in r²SCAN+rVV10 by our DFT code, on a shifted 2×2×2 mesh, with the ions' part from the harmonic modes at Γ. One soft mode can dominate that part in a cell.", "known_error": "These weren't themselves checked against measurements. In 356 oxide cells both constants were a median 2% above those of a method in VASP, whose static constant erred by about 25% against measured oxides. That one was 1.6 to 1.8 times too high for five of nine films with much La or Zr, and only 0.4 to 0.6 of the four highest measured constants, those of Nb₂O₅, SrTa₂O₆, LaLuO₃ and a bismuth borate.", "electronic_dielectric_constant": 2.73, "static_dielectric_constant": 4.9, "mean_born_charges_e": {"B": 2.07, "N": -2.01, "O": -1.73, "Si": 3.27}}, "notes_on_the_results": {"caution": ["In this cell, as last relaxed in r²SCAN+rVV10 by our DFT code, boron has only two neighbours within 2 Å at 2 of 16 sites. The learned potential's fast quench often leaves such atoms, which a real glass needn't have. In r²SCAN+rVV10, cells with them typically have a harmonic mode at 1,800 to 2,100 cm⁻¹, which cells without them lack."]}, "run_times": ["r²SCAN+rVV10 relaxation, perturbation theory with a field and Allen–Feldman sums in our DFT code (101 atoms): 415 s on 16 vCPUs (AMD EPYC)."]}